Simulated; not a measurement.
{"formula": "La4Y5", "space_group": "I4/mmm", "property": "magnetic ground state among collinear orders", "method": {"name": "r²SCAN", "program": "dft", "known_error": "On metals with no moment on V to Ni or in an f shell in our tests, it told rightly whether a magnet has a net moment or is an antiferromagnet in 4 of 7, gave moments to 7 of 18 that have no magnetic order, and made weak magnets' moments several times too large. Its competing phases and elements may have used any of our builds. Put on one zero, their energies agreed within 0.13 meV per atom in nine of ten, but about one magnetic run in fifty ended in another state."}, "notes": ["The moments are spins alone, and a site's is that within a sphere whose radius is about 0.4 of its atom's shortest bond.", "A label such as Y1 counts that element's sites, in the structure's order.", "The polarisation is averaged over about 0.1 eV.", "r²SCAN can give a metal moments that are too large, or that the real one lacks, and can choose the wrong order."], "caution": "Some of these results are doubtful; see the notes after them.", "values": {"magnetic_order": "ferrimagnetic", "kind_of_order_is_decided_in_this_method": true, "net_moment_μB_per_formula_unit": 0.77, "magnetisation_T": 0.028, "site_moments_μB": {"Y1": -0.7, "Y2": 0.29}, "spin_polarisation_at_fermi_level_percent": 19, "list_of_orders": [{"order": "the ground state's order (spins opposed in none of the Y2–Y2 pairs at 3.55 Å, all of the Y1–Y2 pairs at 3.71 Å and none of the Y2–Y2 pairs at 5.25 Å)", "energy_meV_per_magnetic_atom": 0}, {"order": "spins opposed in all of the Y2–Y2 pairs at 3.55 Å and none of the Y1–Y2 pairs at 3.71 Å (0.3 μB on only 3/5 of the Y)", "energy_meV_per_magnetic_atom": 128}, {"order": "spins opposed in none of the Y2–Y2 pairs at 3.55 Å and all at 5.25 Å (0.2 μB on only 4/5 of the Y)", "energy_meV_per_magnetic_atom": 135}]}, "structure": {"cell": {"a": 10.974, "c": 5.366}, "sites": [["La", "8h", 0.3355, 0.3355, 0], ["Y", "2a", 0, 0, 0], ["Y", "8i", 0.3383, 0, 0]], "relaxed_in": "r²SCAN", "starting_structure": "a calculated one from the Alexandria database"}, "ground_state": {"method": "r²SCAN", "program": "dft", "energy_above_hull_meV_per_atom": 36}, "notes_on_the_results": {"notes": ["By their coarse meshes of k-points, the list's energies can be several meV off.", "The largest moments, on Y, are outweighed by an opposed spin that is spread over the other atoms and between them.", "This is the lowest state found from 13 collinear starts. The list's distances and energies, per magnetic atom, are from rougher runs with fewer k-points, on the structure relaxed from parallel spins. Some spins of a parallel start turned over by themselves, so there is no relaxed parallel state to compare with. The list leaves out further states, from +233 up. The atoms that count as magnetic here are 1/5 of the Y."]}}